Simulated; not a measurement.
{"step": "AlCl* + H* → Al* + HCl*", "face": "θ-CuAl₂(001)", "about": "Part of a network of reactions for the thermal atomic layer deposition of CuAl2 on itself. The slab was cut from the crystal at rev-vdW-DF2's lattice (a = 6.044, c = 4.870 Å), and is 7.1 Å thick, with its lowest 55% of atoms held and Al outermost. In rev-vdW-DF2 it had the lowest surface energy of 29 endings of 9 low-index faces that aren't polar, each in its smallest cell, at chemical potentials midway between those of the film's equilibria with its two neighbouring solids. In rev-vdW-DF2's tests of this slab with Cl, CO and an adatom, a finer k-mesh than the energies' moved an energy of adsorption by up to 0.07 eV (5.8%), a wider cell (where the site was the same) by 0.02 eV (1.8%), and more held layers by 0.10 eV (8.0%), where the percentages are of those energies' mean size. The film is taken to be this form of the crystal, though it may grow in another, or be amorphous.", "method": "Plane-wave PAW DFT in our DFT code. rev-vdW-DF2 made the structures and vibrations, from starts that learned potentials proposed, and r²SCAN+rVV10, optB88-vdW and RPBE are single points on those structures. optB88-vdW is close kin to rev-vdW-DF2, so their agreement shows little, and RPBE has no dispersion, so it binds large fragments too weakly. A star marks what is adsorbed. Each fragment is alone in its cell on a clean face, where a film that grows is crowded and rough. Energies are electronic, with no zero-point energy unless they say so. The slab is Al64Cu24, with its lowest 48 atoms held, in a cell of 1.46 nm² by 25 Å, with a dipole correction. Its k-mesh is 3×3 for structures and 3×3 for energies, which are extrapolated from a Gaussian smearing of 0.2 eV. Each energy had a search for lower electronic states. rev-vdW-DF2's also tested for a magnet, and the other methods have spin only where it found one. Wavenumbers are with the slab held still, so by the reduced mass the stretch of a bond to one of its atoms is too low, by up to about half where that atom is much the lighter. Reactants and products are each at their lowest found, and apart, from runs that aren't among those timed here. Atoms count as bonded within 1.22 times the sum of their covalent radii plus 0.1 Å, and hollows of different stacking aren't told apart.", "search": "The learned potential PET-MAD began 36 scans and 80 guesses with the bonds half made, and refined the lowest. Another learned potential climbed from 32 copies of the lowest tops. DFT tried 4 of the lowest paths, and a lower one may exist. Moves between sites and conformers are taken to be faster than the step. One calculator jumped between all these structures, which is the likely cause of any warning on its trajectory's energy.", "known_errors": ["Against 15 barriers of small molecules on Ru, Rh, Ir and NiAl, derived from measurements (three are those of functionals that match molecular beams, one of them RPBE), the mean absolute error was 0.41 eV (46% of the mean size) in rev-vdW-DF2, 0.50 (55%) in r²SCAN+rVV10, 0.35 (39%) in optB88-vdW and 0.16 (18%) in RPBE. On average rev-vdW-DF2 put the 7 from the gas 0.56 eV (77%) too low, the 5 splittings on the surface 0.29 eV (31%) too low and the 3 recombinations 0.28 eV (22%) too high. In rev-vdW-DF2, 29 differences between them of over 0.2 eV (0.87 on average) were 58% off, and 86% had the right sign. So rev-vdW-DF2 missed our pass mark (0.2 eV and 25%, with differences under 50% off and 85% right in sign). RPBE met it. Trends between faces are barely tested. No measured case had a halogen, a precursor or a large ligand, or was on Mo or a silicide.", "In all 26 whole reactions that were checked against tabulated enthalpies (of metal halides, carbonyls and RuO₄), all four methods put the way from the gaseous precursor to the film too far uphill, by a mean 1.6 to 1.9 eV a molecule (47% to 57% of the mean size). Their spread doesn't show this error, and how it's shared among the steps is unknown.", "A random 162 steps were searched again on PET-MAD alone, about three times as hard and from another seed. In rev-vdW-DF2 its top was over 0.1 eV lower (about 14% of a typical barrier) in 24, and that much higher in 11. Only 10 of the lower ones were converged saddles that lead to the products, and those were at most 0.5 eV lower.", "As a test of the program alone, VASP made r²SCAN+rVV10 single points on the same structures for 1099 steps of smaller fragments without spin. Its barriers differed from our DFT code's by a mean 0.004 eV (0.6% of their mean size), and by at most 0.03."], "outcome": "On the lowest proposed path DFT couldn't converge this step's saddle, so the barrier is only an estimate, which may be too high or too low. The top is no stationary point: DFT relaxed it with its reacting coordinates held where PET-MAD's path was highest, and with springs on any other bond within the adsorbate that was about to part. ", "reaction_energy_eV": {"rev-vdW-DF2": 1.22, "r²SCAN+rVV10": 1.24, "optB88-vdW": 1.32, "RPBE": 1.0, "range": "0.32 eV, 27% of their mean size (0.10 eV without RPBE)", "signs": "agree"}, "in_rev-vdW-DF2": {"apart": {"AlCl*": "Al to 4 Al and 1 Cu; Cl to 1 Al", "H*": "H to 1 Al", "Al*": "Al to 4 Al and 1 Cu", "HCl*": "no bond to the slab"}, "at_the_top": {"bonds_to_the_slab_Å": {"Al1–Cu(s)": [2.68], "Al1–Al(s)": [2.7, 2.7, 2.7, 2.71]}, "own_bonds_Å": {"Cl2–H3": 1.32}, "bader_charge_e": -0.01, "bader_charges_e": {"Al1": 0.09, "Cl2": -0.35, "H3": 0.25}, "work_function_eV": {"clean": 4.06, "with_it": 4.3}, "d_band_centre_of_the_bonded_atoms_when_clean_eV": -3.8, "largest_move_of_a_slab_atom_Å": 0.19, "wavenumbers_cm-1": "89i 21 30 64 183 186 204 286 2432", "structure_Å": "Al1 0.00 0.00 1.62; Cl2 -1.39 -4.45 3.06; H3 -0.74 -3.59 2.31; Cu(s) -0.01 0.00 -1.06; Al(s) 0.97 2.05 0.16; Al(s) 2.04 -0.99 0.16; Al(s) -2.06 0.97 0.17; Al(s) -0.98 -2.03 0.12"}}, "run_times": ["a search for a fragment's poses with the learned potential PET-MAD (90 atoms): 141 s on 16 vCPUs (AMD EPYC).", "a search for a step's saddles with the learned potential PET-MAD (91 atoms): 3,444 s on 16 vCPUs (AMD EPYC).", "rev-vdW-DF2 search for a saddle and its ends in our DFT code, with the learned potential PET-MAD choosing the steps (91 atoms): 5,646 s on 16 vCPUs (AMD EPYC).", "rev-vdW-DF2 relaxation of a slab in our DFT code (88 atoms): 45 s on 16 vCPUs (AMD EPYC).", "rev-vdW-DF2 single point on a slab in our DFT code, with a search for lower electronic states, 3 runs (88 to 91 atoms): 29 to 371 s each on 16 vCPUs (AMD EPYC).", "r²SCAN+rVV10 single point on a slab in our DFT code, with a search for lower electronic states, 2 runs (88 to 91 atoms): 112 to 168 s each on 16 vCPUs (AMD EPYC).", "optB88-vdW single point on a slab in our DFT code, with a search for lower electronic states, 2 runs (88 to 91 atoms): 32 to 73 s each on 16 vCPUs (AMD EPYC).", "RPBE single point on a slab in our DFT code, with a search for lower electronic states, 2 runs (88 to 91 atoms): 34 to 75 s each on 16 vCPUs (AMD EPYC).", "searches for saddles and their ends with a learned potential, and not DFT (91 atoms): 47 s on one shared H100.", "rev-vdW-DF2 force constants of an adsorbate by finite differences in our DFT code (91 atoms): 619 s on 16 vCPUs (AMD EPYC)."]}